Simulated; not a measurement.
{"formula": "BiTaO4", "space_group": "Pnc2", "property": "electric field gradients and quadrupole couplings", "method": {"name": "r²SCAN", "program": "dft", "known_error": "In our tests on 74 crystals, 83 quadrupole couplings of various elements lay typically 10% from the measured ones, and within 25% four times in five, though small ones can be far off."}, "notes": ["The gradients are for atoms at rest. Vzz is the tensor's principal value of largest size. A coupling is the size of eQVzz/h, for the isotope's tabulated quadrupole moment Q (Stone, IAEA, INDC(NDS)-0833, 2021, and for Bi arXiv:2503.19488). A site's number counts its element's sites in the structure's order. The gradients are calculated with harder PAW data than usual, which can change the gradients at elements other than Bi by about a tenth.", "Spin–orbit coupling is left out, which can move the gradients at and beside Bi and Ta. In our tests it moved some heavy elements' by next to nothing, and Bi's in Bi₂Se₃ by over half.", "The remaining notes are on the crystal's structure and ground state.", "With spin–orbit coupling a gap in r²SCAN is usually too narrow, so it needn't be nearer the real one than the gap without."], "caution": "The crystal's structure or ground state is in some doubt; see the notes after the results.", "values": {"sites": {"Bi": {"Vzz_1e21_V_per_m2": 29.5, "asymmetry": 0.55, "Vzz_axis": "at 86° to its shortest bond (to O)", "isotope": "209Bi", "quadrupole_coupling_size_MHz": 301, "highest_NQR_line_MHz": 48.9}, "Ta": {"Vzz_1e21_V_per_m2": -29.9, "asymmetry": 0.69, "isotope": "181Ta", "quadrupole_coupling_size_MHz": 2295, "highest_NQR_line_MHz": 467}, "O1": {"Vzz_1e21_V_per_m2": -4.42, "asymmetry": 0.37, "isotope": "17O", "quadrupole_coupling_size_MHz": 2.74, "highest_NQR_line_MHz": 0.8}, "O2": {"Vzz_1e21_V_per_m2": -2.03, "asymmetry": 0.33, "isotope": "17O", "quadrupole_coupling_size_MHz": 1.25, "highest_NQR_line_MHz": 0.369}}}, "structure": {"cell": {"a": 5.431, "b": 5.301, "c": 5.718}, "sites": [["Bi", "2a", 0, 0, 0], ["Ta", "2b", 0.5, 0, 0.3983], ["O", "4c", 0.2023, 0.1644, 0.3031], ["O", "4c", 0.3573, 0.742, 0.1037]], "relaxed_in": "r²SCAN", "starting_structure": "a calculated one from the Alexandria database"}, "ground_state": {"method": "r²SCAN", "program": "dft", "energy_above_hull_meV_per_atom": 61, "magnetic_order": "none"}, "notes_on_the_results": {"notes": ["By Löwdin's projections, Bi's p orbital along the axis of Vzz holds 0.47 electrons, and the two across it 0.53 each on average. These counts move charge from anions to cations, so they compare only between sites with like neighbours, and to about 0.03 electron. In our tests an imbalance of under 0.2 electron followed the gradient poorly.", "The remaining notes are on the crystal's structure and ground state.", "The crystal lies 61 meV per atom above another structure of this formula, a measured one (COD 1532721) in space group Pnna.", "Without spin–orbit coupling, a wide gap in r²SCAN of an oxide of Bi is typically within about 10% of the measured edge of absorption."]}, "run_times": {"this_property": ["r²SCAN single point with electric field gradients (12 atoms, 250 k-points, 800 eV cutoff): 39 s on 4 vCPUs (AMD EPYC).", "r²SCAN single point (12 atoms, 250 k-points): 26 s on 4 vCPUs (AMD EPYC).", "Together these used 4.3 vCPU-minutes."]}}